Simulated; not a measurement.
{"formula": "TiI3Br", "space_group": "P2_1/m", "property": "orbital make-up of the electronic states", "method": {"name": "r²SCAN+rVV10, with Löwdin's projections of the states", "program": "our DFT code", "known_error": "In our tests on 61 crystals, our DFT code and VASP agreed within 0.05 eV on a centre and 1 point on a share nine times in ten, but another choice of orbitals often changes a share by 10 to 60% of itself, and typically moves a centre by 0.1 eV, or by 0.3 for an early metal's d and 0.7 for a metal's p."}, "notes": ["Our DFT code projects the states on free atoms' orbitals, made orthogonal by Löwdin's method, and our own script averages over energy, so counts and shares are approximate.", "A shell's centre is the mean energy of the middle 80% of its filled states, over all its element's atoms, and its marks are the means around their 10% and 90% points. Its count includes its share of the bonds, so a formally empty shell has one too.", "Energies are from the valence-band top, and states are counted down to −17 eV. A shell may have gaps between its marks, so its centre is a mean and needn't be a level. Weight in a distant band can pull a mark far out, and the centre too.", "The shares of the highest filled and the lowest empty state are means over any states that are degenerate with them. Those within 0.3 eV can differ, since a flatter band nearby can outweigh that state.", "The rest of the states lies in shells that aren't named, such as most elements' outer s, or in no orbital, as between the atoms. Most metals' empty p shells aren't projected on, so their neighbours' counts and shares take in part of that weight.", "These states are calculated without spin–orbit coupling, which would split Br 4p and I 5p.", "The remaining notes are on the crystal's structure and ground state.", "With spin–orbit coupling a gap in r²SCAN+rVV10 is usually too narrow, so it needn't be nearer the real one than the gap without."], "caution": "The crystal's structure or ground state is in some doubt; see the notes after the results.", "values": {"filled_shells": {"Ti 3d": {"electrons_per_atom": 2.7, "centre_eV": -1.92, "lower_mark_eV": null, "upper_mark_eV": -0.9}, "I 5p": {"electrons_per_atom": 5.2, "centre_eV": -1.46, "lower_mark_eV": -2.7, "upper_mark_eV": -0.4}, "Br 4p": {"electrons_per_atom": 5.3, "centre_eV": -2.27, "lower_mark_eV": -3.2, "upper_mark_eV": -1.0}}, "shares_within_0.3_eV_of_the_valence_band_top_percent": {"I 5p": 95, "Ti 3d": 3, "Br 4p": 2}, "shares_within_0.3_eV_of_the_conduction_band_bottom_percent": {"Ti 3d": 78, "I 5p": 16, "Br 4p": 4, "the rest": 2}, "shares_of_the_highest_filled_state_percent": {"I 5p": 99}, "shares_of_the_lowest_empty_state_percent": {"Ti 3d": 83, "I 5p": 11, "Br 4p": 4, "the rest": 2}}, "structure": {"cell": {"a": 7.204, "b": 8.479, "c": 7.123, "beta": 107.95}, "sites": [["Ti", "2e", 0.1357, 0.25, 0.3744], ["I", "2e", 0.7649, 0.25, 0.2532], ["I", "4f", 0.2571, 0.0062, 0.2412], ["Br", "2e", 0.2458, 0.25, 0.7184]], "relaxed_in": "r²SCAN+rVV10", "starting_structure": "a calculated one from the Alexandria database"}, "ground_state": {"method": "r²SCAN+rVV10", "program": "our DFT code", "energy_above_hull_meV_per_atom": 12, "magnetic_order": "none"}, "notes_on_the_results": {"notes": ["Part of Ti 3d lies far down, among the s bands, which pull its lower mark down to −4.7 eV, so that isn't given as a value.", "The remaining notes are on the crystal's structure and ground state.", "In our tests on crystals of molecules, so narrow a gap in r²SCAN+rVV10 was typically 25 to 40% narrower than HSE06's."]}, "run_times": {"this_property": ["Our DFT code, r²SCAN+rVV10 single point with density of states (10 atoms, 48 k-points, 448-point k-mesh for the density of states): 44 s on 16 vCPUs (Intel Xeon)."]}}